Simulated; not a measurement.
{"material": "amorphous Sc₀.₆Hf₀.₄O₁.₇ on 4H-SiC", "family": "amorphous insulators on GaN and silicon carbide", "design": {"channel": "4H-SiC", "host": "Sc", "guest": "Hf", "share": 0.4, "nitrogen": 0}, "what": "one periodic stack of amorphous Sc₀.₆Hf₀.₄O₁.₇ and 4H-SiC(0001), with two interfaces", "formula": "Hf15Sc22C120H24O75Si120", "method": "Quenched from the melt with the learned potential PET-MAD, and partly relaxed in r²SCAN with the channel's inner planes held. The barriers use this stack's line-up, HSE06 edges for the channel, and dielectric-dependent PBE0 edges for the vibrating glass. The channel is two mirrored halves, whose backs are capped with hydrogen and face each other across a gap.", "check_against_measurements": {"summary": "Barriers for holes were compared with 18 photoemission values from three groups, mostly of simple oxides on GaN. A change of insulator within one group's values was 0.63 eV off, against 1.03 eV for predicting no change, but among the metal oxides alone it was hardly better than predicting no change. Barriers for electrons failed the same check (1.6 eV off, no better than no change), and oxynitrides, the interface's own dipole and the other properties are unchecked.", "properties": {"barrier for holes": {"bar": "missed, with an error in a change of 0.63 eV, where 0.5 was allowed and predicting no change gives 1.03", "least_change_taken_as_resolved": "0.65 eV"}}, "failed": {"barrier for electrons": "an error in a change of 1.63 eV, against a bar of 0.50 and 1.60 for predicting no change"}}, "known_limit": "Against 12 measured cases on GaN and SiC, ten of this method's conduction edges were within about 0.8 eV, as often high as low. MgO's was about 3 eV too low, and that of an oxide of Al and Ti 1.5 eV too high. So a change in the barrier for electrons between insulators was no better than predicting none.", "caveats": ["By our own rule, a cell is partly crystallised if its cations' strongest Bragg peak is over half a perfect crystal's. Glassy ones have 0.15 to 0.4 of it, and some lie between.", "The hybrid's gaps of these glasses can miss those of real films by about 2 eV either way. Silica's is 9.9 eV against a measured 8.9 (Afanas'ev and Stesmans, 2000), and MgO's barriers on GaN are 2.3 eV for holes and 0.1 for electrons, against a measured 1.2 and 2.8 (Supardan and colleagues, 2019)."], "quench_ps": 13.8, "partly_crystallised": false, "strongest_bragg_peak_of_the_cations": 0.356, "barriers_ev": {"electrons": 1.171, "holes": 1.794}, "r2scan_gap_at_one_k_point_ev": 3.114, "largest_force_left_ev_angstrom": 0.055, "structure_from_learned_potential": {"lattice_angstrom": [[9.228, 5.328, 0.0], [-9.228, 5.328, 0.0], [0.0, 0.0, 43.481]], "sites_fractional": [["Si", 0.999, 0.5023, 0.6314], ["Si", 0.166, 0.8403, 0.6309], ["Si", 0.9966, 0.0048, 0.6287], ["Si", 0.1647, 0.339, 0.63], ["Si", 0.3322, 0.6699, 0.631], ["Si", 0.3354, 0.1692, 0.6291], ["Si", 0.5002, 0.5018, 0.6318], ["Si", 0.6641, 0.8375, 0.631], ["Si", 0.4991, 0.0014, 0.6304], ["Si", 0.6652, 0.3346, 0.6314], ["Si", 0.8373, 0.6768, 0.6321], ["Si", 0.8298, 0.1715, 0.6282], ["C", 0.1653, 0.6703, 0.6171], ["C", 0.3339, 0.0021, 0.6156], ["C", 0.1669, 0.171, 0.6162], ["C", 0.3344, 0.5041, 0.6165], ["C", 0.4983, 0.8348, 0.6161], ["C", 0.5012, 0.3373, 0.6159], ["C", 0.6666, 0.6705, 0.6175], ["C", 0.8294, 0.0028, 0.6152], ["C", 0.6631, 0.1689, 0.6152], ["C", 0.8327, 0.5048, 0.6178], ["C", 0.0, 0.8388, 0.6155], ["C", 0.9985, 0.3371, 0.6153], ["Si", 0.1663, 0.6672, 0.573], ["Si", 0.3335, 0.0001, 0.5723], ["Si", 0.1668, 0.1675, 0.5724], ["Si", 0.3339, 0.5009, 0.5727], ["Si", 0.4996, 0.8334, 0.5725], ["Si", 0.5006, 0.3343, 0.5725], ["Si", 0.6666, 0.6671, 0.5732], ["Si", 0.8321, 0.9999, 0.572], ["Si", 0.6656, 0.167, 0.5721], ["Si", 0.8331, 0.5011, 0.5733], ["Si", 0.9999, 0.8339, 0.5723], ["Si", 0.9999, 0.3343, 0.5721], ["C", 0.1667, 0.5, 0.558], ["C", 0.3333, 0.8333, 0.558], ["C", 0.1667, 1.0, 0.558], ["C", 0.3333, 0.3333, 0.558], ["C", 0.5, 0.6667, 0.558], ["C", 0.5, 0.1667, 0.558], ["C", 0.6667, 0.5, 0.558], ["C", 0.8333, 0.8333, 0.558], ["C", 0.6667, 1.0, 0.558], ["C", 0.8333, 0.3333, 0.558], ["C", 0.0, 0.6667, 0.558], ["C", 0.0, 0.1667, 0.558], ["Si", 0.1667, 0.5, 0.5144], ["Si", 0.3333, 0.8333, 0.5144], ["Si", 0.1667, 1.0, 0.5144], ["Si", 0.3333, 0.3333, 0.5144], ["Si", 0.5, 0.6667, 0.5144], ["Si", 0.5, 0.1667, 0.5144], ["Si", 0.6667, 0.5, 0.5144], ["Si", 0.8333, 0.8333, 0.5144], ["Si", 0.6667, 1.0, 0.5144], ["Si", 0.8333, 0.3333, 0.5144], ["Si", 0.0, 0.6667, 0.5144], ["Si", 0.0, 0.1667, 0.5144], ["C", 0.1667, 0.6667, 0.4999], ["C", 0.3333, 0.0, 0.4999], ["C", 0.1667, 0.1667, 0.4999], ["C", 0.3333, 0.5, 0.4999], ["C", 0.5, 0.8333, 0.4999], ["C", 0.5, 0.3333, 0.4999], ["C", 0.6667, 0.6667, 0.4999], ["C", 0.8333, 0.0, 0.4999], ["C", 0.6667, 0.1667, 0.4999], ["C", 0.8333, 0.5, 0.4999], ["C", 0.0, 0.8333, 0.4999], ["C", 0.0, 0.3333, 0.4999], ["Si", 0.1667, 0.6667, 0.4565], ["Si", 0.3333, 0.0, 0.4565], ["Si", 0.1667, 0.1667, 0.4565], ["Si", 0.3333, 0.5, 0.4565], ["Si", 0.5, 0.8333, 0.4565], ["Si", 0.5, 0.3333, 0.4565], ["Si", 0.6667, 0.6667, 0.4565], ["Si", 0.8333, 0.0, 0.4565], ["Si", 0.6667, 0.1667, 0.4565], ["Si", 0.8333, 0.5, 0.4565], ["Si", 0.0, 0.8333, 0.4565], ["Si", 0.0, 0.3333, 0.4565], ["C", 1.0, 0.5, 0.4422], ["C", 0.1667, 0.8333, 0.4422], ["C", 0.0, 0.0, 0.4422], ["C", 0.1667, 0.3333, 0.4422], ["C", 0.3333, 0.6667, 0.4422], ["C", 0.3333, 0.1667, 0.4422], ["C", 0.5, 0.5, 0.4422], ["C", 0.6667, 0.8333, 0.4422], ["C", 0.5, 1.0, 0.4422], ["C", 0.6667, 0.3333, 0.4422], ["C", 0.8333, 0.6667, 0.4422], ["C", 0.8333, 0.1667, 0.4422], ["Si", 1.0, 0.5, 0.3986], ["Si", 0.1667, 0.8333, 0.3986], ["Si", 0.0, 0.0, 0.3986], ["Si", 0.1667, 0.3333, 0.3986], ["Si", 0.3333, 0.6667, 0.3986], ["Si", 0.3333, 0.1667, 0.3986], ["Si", 0.5, 0.5, 0.3986], ["Si", 0.6667, 0.8333, 0.3986], ["Si", 0.5, 1.0, 0.3986], ["Si", 0.6667, 0.3333, 0.3986], ["Si", 0.8333, 0.6667, 0.3986], ["Si", 0.8333, 0.1667, 0.3986], ["C", 0.1667, 0.6667, 0.3841], ["C", 0.3333, 0.0, 0.3841], ["C", 0.1667, 0.1667, 0.3841], ["C", 0.3333, 0.5, 0.3841], ["C", 0.5, 0.8333, 0.3841], ["C", 0.5, 0.3333, 0.3841], ["C", 0.6667, 0.6667, 0.3841], ["C", 0.8333, 0.0, 0.3841], ["C", 0.6667, 0.1667, 0.3841], ["C", 0.8333, 0.5, 0.3841], ["C", 0.0, 0.8333, 0.3841], ["C", 0.0, 0.3333, 0.3841], ["H", 0.1667, 0.6667, 0.3595], ["H", 0.3333, 0.0, 0.3595], ["H", 0.1667, 0.1667, 0.3595], ["H", 0.3333, 0.5, 0.3595], ["H", 0.5, 0.8333, 0.3595], ["H", 0.5, 0.3333, 0.3595], ["H", 0.6667, 0.6667, 0.3595], ["H", 0.8333, 0.0, 0.3595], ["H", 0.6667, 0.1667, 0.3595], ["H", 0.8333, 0.5, 0.3595], ["H", 0.0, 0.8333, 0.3595], ["H", 0.0, 0.3333, 0.3595], ["Si", 0.9994, 0.5008, 0.9992], ["Si", 0.1639, 0.8323, 0.9998], ["Si", 0.0011, 0.0, 0.0003], ["Si", 0.1686, 0.3355, 0.9994], ["Si", 0.3369, 0.6705, 0.0001], ["Si", 0.331, 0.1686, 0.9994], ["Si", 0.497, 0.5011, 0.9992], ["Si", 0.6692, 0.8366, 0.0013], ["Si", 0.5019, 0.0032, 0.0], ["Si", 0.6661, 0.3334, 0.9999], ["Si", 0.833, 0.6669, 0.9995], ["Si", 0.8356, 0.1704, 0.0003], ["C", 0.1669, 0.6675, 0.0136], ["C", 0.3324, 0.001, 0.0132], ["C", 0.1668, 0.1681, 0.0144], ["C", 0.3334, 0.5023, 0.0145], ["C", 0.5023, 0.8373, 0.0149], ["C", 0.4985, 0.3344, 0.0135], ["C", 0.6659, 0.6668, 0.0138], ["C", 0.8356, 0.0031, 0.0143], ["C", 0.6676, 0.168, 0.0147], ["C", 0.8329, 0.5001, 0.0141], ["C", 0.9994, 0.8327, 0.0147], ["C", 0.0018, 0.3361, 0.0138], ["Si", 0.1664, 0.6666, 0.0576], ["Si", 0.3331, 0.0002, 0.0576], ["Si", 0.167, 0.167, 0.0578], ["Si", 0.3334, 0.5004, 0.0578], ["Si", 0.5004, 0.8342, 0.0582], ["Si", 0.4994, 0.3335, 0.0575], ["Si", 0.6664, 0.6663, 0.0577], ["Si", 0.8339, 0.0007, 0.058], ["Si", 0.6669, 0.1668, 0.058], ["Si", 0.8332, 0.4999, 0.0577], ["Si", 1.0, 0.833, 0.058], ["Si", 0.0005, 0.3341, 0.0576], ["C", 0.1667, 0.5, 0.0723], ["C", 0.3333, 0.8333, 0.0723], ["C", 0.1667, 1.0, 0.0723], ["C", 0.3333, 0.3333, 0.0723], ["C", 0.5, 0.6667, 0.0723], ["C", 0.5, 0.1667, 0.0723], ["C", 0.6667, 0.5, 0.0723], ["C", 0.8333, 0.8333, 0.0723], ["C", 0.6667, 1.0, 0.0723], ["C", 0.8333, 0.3333, 0.0723], ["C", 0.0, 0.6667, 0.0723], ["C", 0.0, 0.1667, 0.0723], ["Si", 0.1667, 0.5, 0.1158], ["Si", 0.3333, 0.8333, 0.1158], ["Si", 0.1667, 1.0, 0.1158], ["Si", 0.3333, 0.3333, 0.1158], ["Si", 0.5, 0.6667, 0.1158], ["Si", 0.5, 0.1667, 0.1158], ["Si", 0.6667, 0.5, 0.1158], ["Si", 0.8333, 0.8333, 0.1158], ["Si", 0.6667, 1.0, 0.1158], ["Si", 0.8333, 0.3333, 0.1158], ["Si", 0.0, 0.6667, 0.1158], ["Si", 0.0, 0.1667, 0.1158], ["C", 0.1667, 0.6667, 0.1303], ["C", 0.3333, 0.0, 0.1303], ["C", 0.1667, 0.1667, 0.1303], ["C", 0.3333, 0.5, 0.1303], ["C", 0.5, 0.8333, 0.1303], ["C", 0.5, 0.3333, 0.1303], ["C", 0.6667, 0.6667, 0.1303], ["C", 0.8333, 0.0, 0.1303], ["C", 0.6667, 0.1667, 0.1303], ["C", 0.8333, 0.5, 0.1303], ["C", 0.0, 0.8333, 0.1303], ["C", 0.0, 0.3333, 0.1303], ["Si", 0.1667, 0.6667, 0.1737], ["Si", 0.3333, 0.0, 0.1737], ["Si", 0.1667, 0.1667, 0.1737], ["Si", 0.3333, 0.5, 0.1737], ["Si", 0.5, 0.8333, 0.1737], ["Si", 0.5, 0.3333, 0.1737], ["Si", 0.6667, 0.6667, 0.1737], ["Si", 0.8333, 0.0, 0.1737], ["Si", 0.6667, 0.1667, 0.1737], ["Si", 0.8333, 0.5, 0.1737], ["Si", 0.0, 0.8333, 0.1737], ["Si", 0.0, 0.3333, 0.1737], ["C", 1.0, 0.5, 0.1881], ["C", 0.1667, 0.8333, 0.1881], ["C", 0.0, 0.0, 0.1881], ["C", 0.1667, 0.3333, 0.1881], ["C", 0.3333, 0.6667, 0.1881], ["C", 0.3333, 0.1667, 0.1881], ["C", 0.5, 0.5, 0.1881], ["C", 0.6667, 0.8333, 0.1881], ["C", 0.5, 1.0, 0.1881], ["C", 0.6667, 0.3333, 0.1881], ["C", 0.8333, 0.6667, 0.1881], ["C", 0.8333, 0.1667, 0.1881], ["Si", 1.0, 0.5, 0.2316], ["Si", 0.1667, 0.8333, 0.2316], ["Si", 0.0, 0.0, 0.2316], ["Si", 0.1667, 0.3333, 0.2316], ["Si", 0.3333, 0.6667, 0.2316], ["Si", 0.3333, 0.1667, 0.2316], ["Si", 0.5, 0.5, 0.2316], ["Si", 0.6667, 0.8333, 0.2316], ["Si", 0.5, 1.0, 0.2316], ["Si", 0.6667, 0.3333, 0.2316], ["Si", 0.8333, 0.6667, 0.2316], ["Si", 0.8333, 0.1667, 0.2316], ["C", 0.1667, 0.6667, 0.2461], ["C", 0.3333, 0.0, 0.2461], ["C", 0.1667, 0.1667, 0.2461], ["C", 0.3333, 0.5, 0.2461], ["C", 0.5, 0.8333, 0.2461], ["C", 0.5, 0.3333, 0.2461], ["C", 0.6667, 0.6667, 0.2461], ["C", 0.8333, 0.0, 0.2461], ["C", 0.6667, 0.1667, 0.2461], ["C", 0.8333, 0.5, 0.2461], ["C", 0.0, 0.8333, 0.2461], ["C", 0.0, 0.3333, 0.2461], ["H", 0.1667, 0.6667, 0.2707], ["H", 0.3333, 0.0, 0.2707], ["H", 0.1667, 0.1667, 0.2707], ["H", 0.3333, 0.5, 0.2707], ["H", 0.5, 0.8333, 0.2707], ["H", 0.5, 0.3333, 0.2707], ["H", 0.6667, 0.6667, 0.2707], ["H", 0.8333, 0.0, 0.2707], ["H", 0.6667, 0.1667, 0.2707], ["H", 0.8333, 0.5, 0.2707], ["H", 0.0, 0.8333, 0.2707], ["H", 0.0, 0.3333, 0.2707], ["O", 0.4854, 0.5839, 0.8365], ["O", 0.4765, 0.3421, 0.9107], ["Sc", 0.2055, 0.531, 0.8798], ["Sc", 0.9303, 0.5891, 0.7578], ["Hf", 0.8372, 0.0338, 0.6957], ["O", 0.6599, 0.6789, 0.8986], ["O", 0.4162, 0.2716, 0.7278], ["Sc", 0.0617, 0.9795, 0.8104], ["Sc", 0.5397, 0.4751, 0.8692], ["O", 0.1006, 0.7065, 0.7855], ["O", 0.8501, 0.7044, 0.6697], ["O", 0.3272, 0.1677, 0.9604], ["Hf", 0.5095, 0.195, 0.931], ["Hf", 0.1402, 0.9896, 0.9311], ["O", 0.0615, 0.7765, 0.7312], ["Sc", 0.1113, 0.5625, 0.8135], ["O", 0.2033, 0.9481, 0.8371], ["Sc", 0.6928, 0.0085, 0.9351], ["O", 0.6571, 0.8916, 0.8456], ["Hf", 0.2904, 0.3444, 0.9246], ["O", 0.486, 0.5043, 0.9612], ["O", 0.5314, 0.6829, 0.7215], ["O", 0.0553, 0.3502, 0.9027], ["O", 0.9808, 0.0079, 0.6665], ["O", 0.1616, 0.6813, 0.9063], ["Sc", 0.2976, 0.411, 0.8202], ["O", 0.7472, 0.5138, 0.7893], ["O", 0.551, 0.2135, 0.7847], ["O", 0.9764, 0.0149, 0.8487], ["O", 0.991, 0.4673, 0.7312], ["O", 0.353, 0.5485, 0.9112], ["Hf", 0.4631, 0.8056, 0.821], ["O", 0.5892, 0.7733, 0.7834], ["O", 0.5183, 0.8473, 0.9133], ["O", 0.999, 0.49, 0.6692], ["O", 0.0095, 0.9937, 0.9632], ["Hf", 0.9632, 0.6442, 0.9306], ["O", 0.9924, 0.5014, 0.9609], ["O", 0.7415, 0.548, 0.7287], ["Hf", 0.3845, 0.5777, 0.7563], ["O", 0.24, 0.0257, 0.7753], ["O", 0.5011, 0.4938, 0.6699], ["O", 0.8115, 0.0309, 0.8954], ["O", 0.7338, 0.5939, 0.8463], ["O", 0.1425, 0.1474, 0.9081], ["O", 0.6632, 0.248, 0.7283], ["Sc", 0.5962, 0.3824, 0.7555], ["O", 0.1669, 0.3511, 0.6675], ["Sc", 0.4894, 0.1566, 0.6976], ["Sc", 0.3355, 0.8246, 0.9326], ["O", 0.6635, 0.9661, 0.7256], ["O", 0.8392, 0.6663, 0.9621], ["Sc", 0.6578, 0.6345, 0.8059], ["O", 0.3555, 0.6889, 0.9629], ["O", 0.3472, 0.1734, 0.6668], ["O", 0.8486, 0.8707, 0.7211], ["O", 0.8452, 0.4722, 0.9081], ["O", 0.664, 0.1633, 0.9098], ["O", 0.298, 0.6945, 0.7307], ["O", 0.2895, 0.3579, 0.871], ["Hf", 0.7827, 0.4349, 0.83], ["O", 0.9863, 0.5917, 0.8458], ["O", 0.2658, 0.4253, 0.7232], ["Sc", 0.306, 0.3109, 0.6925], ["O", 0.6638, 0.318, 0.6691], ["O", 0.8225, 0.174, 0.6659], ["Sc", 0.592, 0.0768, 0.7595], ["Hf", 0.2252, 0.1993, 0.7594], ["Sc", 0.2483, 0.8504, 0.7575], ["Hf", 0.5384, 0.6786, 0.9324], ["Sc", 0.1651, 0.5196, 0.7002], ["O", 0.4281, 0.9241, 0.7888], ["O", 0.1584, 0.8271, 0.961], ["Hf", 0.4726, 0.8305, 0.7023], ["O", 0.3319, 0.0052, 0.9142], ["O", 0.1775, 0.3354, 0.9622], ["Hf", 0.4038, 0.1153, 0.8183], ["O", 0.8548, 0.8213, 0.7952], ["O", 0.5057, 0.0094, 0.9616], ["O", 0.6569, 0.3195, 0.9625], ["O", 0.8348, 0.1747, 0.9622], ["O", 0.2781, 0.7092, 0.849], ["O", 0.7949, 0.2611, 0.8477], ["O", 0.3157, 0.6212, 0.7964], ["Sc", 0.1365, 0.7801, 0.8651], ["O", 0.1612, 0.8578, 0.668], ["O", 0.3315, 0.6751, 0.6693], ["Sc", 0.7959, 0.8568, 0.871], ["Sc", 0.965, 0.2832, 0.7661], ["O", 0.0121, 0.8231, 0.9026], ["Hf", 0.0425, 0.8923, 0.6992], ["Sc", 0.8361, 0.3368, 0.6992], ["O", 0.6608, 0.8486, 0.6695], ["Sc", 0.8921, 0.3349, 0.9276], ["O", 0.4975, 0.9954, 0.6684], ["O", 0.011, 0.084, 0.7727], ["O", 0.7728, 0.0956, 0.7788], ["Sc", 0.0659, 0.2112, 0.8703], ["O", 0.5485, 0.3101, 0.8429], ["O", 0.4753, 0.4692, 0.7765], ["Hf", 0.7917, 0.9241, 0.7651], ["O", 0.1473, 0.098, 0.7168], ["O", 0.6727, 0.842, 0.9631], ["O", 0.1825, 0.3642, 0.7768], ["O", 0.4214, 0.9761, 0.7253], ["Hf", 0.6742, 0.079, 0.8665], ["O", 0.267, 0.2098, 0.8111], ["O", 0.9216, 0.4177, 0.7927], ["Sc", 0.6774, 0.646, 0.6998], ["O", 0.1191, 0.4002, 0.8402], ["O", 0.9232, 0.2085, 0.7211], ["O", 0.4874, 0.0064, 0.8448]]}, "structure_after_r2scan": {"lattice_angstrom": [[9.228, 5.328, 0.0], [-9.228, 5.328, 0.0], [0.0, 0.0, 43.481]], "sites_fractional": [["Si", 0.9988, 0.4988, 0.6313], ["Si", 0.1661, 0.8368, 0.6307], ["Si", 0.9972, 0.0015, 0.6288], ["Si", 0.1646, 0.3355, 0.6299], ["Si", 0.3318, 0.6667, 0.6309], ["Si", 0.3355, 0.1656, 0.6291], ["Si", 0.4998, 0.4979, 0.6318], ["Si", 0.6637, 0.834, 0.6308], ["Si", 0.4991, 0.9981, 0.6303], ["Si", 0.6652, 0.331, 0.6315], ["Si", 0.8372, 0.673, 0.6319], ["Si", 0.83, 0.168, 0.6283], ["C", 0.1651, 0.6672, 0.6171], ["C", 0.3338, 0.9991, 0.6155], ["C", 0.167, 0.168, 0.6163], ["C", 0.3341, 0.5012, 0.6165], ["C", 0.4981, 0.8319, 0.6161], ["C", 0.5012, 0.3341, 0.616], ["C", 0.6665, 0.6674, 0.6176], ["C", 0.83, 0.0, 0.6154], ["C", 0.6636, 0.166, 0.6153], ["C", 0.8326, 0.5017, 0.6179], ["C", 0.0001, 0.8358, 0.6154], ["C", 0.9984, 0.3338, 0.6153], ["Si", 0.1662, 0.6666, 0.573], ["Si", 0.3335, 0.9996, 0.5723], ["Si", 0.1669, 0.1669, 0.5725], ["Si", 0.3339, 0.5004, 0.5728], ["Si", 0.4995, 0.8328, 0.5725], ["Si", 0.5007, 0.3337, 0.5726], ["Si", 0.6665, 0.6665, 0.5732], ["Si", 0.8322, 0.9995, 0.5721], ["Si", 0.6656, 0.1665, 0.5722], ["Si", 0.833, 0.5003, 0.5733], ["Si", 0.9999, 0.8334, 0.5723], ["Si", 0.9998, 0.3336, 0.5722], ["C", 0.1667, 0.5, 0.558], ["C", 0.3333, 0.8333, 0.558], ["C", 0.1667, 1.0, 0.558], ["C", 0.3333, 0.3333, 0.558], ["C", 0.5, 0.6667, 0.558], ["C", 0.5, 0.1667, 0.558], ["C", 0.6667, 0.5, 0.558], ["C", 0.8333, 0.8333, 0.558], ["C", 0.6667, 1.0, 0.558], ["C", 0.8333, 0.3333, 0.558], ["C", 0.0, 0.6667, 0.558], ["C", 0.0, 0.1667, 0.558], ["Si", 0.1667, 0.5, 0.5144], ["Si", 0.3333, 0.8333, 0.5144], ["Si", 0.1667, 1.0, 0.5144], ["Si", 0.3333, 0.3333, 0.5144], ["Si", 0.5, 0.6667, 0.5144], ["Si", 0.5, 0.1667, 0.5144], ["Si", 0.6667, 0.5, 0.5144], ["Si", 0.8333, 0.8333, 0.5144], ["Si", 0.6667, 1.0, 0.5144], ["Si", 0.8333, 0.3333, 0.5144], ["Si", 0.0, 0.6667, 0.5144], ["Si", 0.0, 0.1667, 0.5144], ["C", 0.1667, 0.6667, 0.4999], ["C", 0.3333, 0.0, 0.4999], ["C", 0.1667, 0.1667, 0.4999], ["C", 0.3333, 0.5, 0.4999], ["C", 0.5, 0.8333, 0.4999], ["C", 0.5, 0.3333, 0.4999], ["C", 0.6667, 0.6667, 0.4999], ["C", 0.8333, 0.0, 0.4999], ["C", 0.6667, 0.1667, 0.4999], ["C", 0.8333, 0.5, 0.4999], ["C", 0.0, 0.8333, 0.4999], ["C", 0.0, 0.3333, 0.4999], ["Si", 0.1667, 0.6667, 0.4565], ["Si", 0.3333, 0.0, 0.4565], ["Si", 0.1667, 0.1667, 0.4565], ["Si", 0.3333, 0.5, 0.4565], ["Si", 0.5, 0.8333, 0.4565], ["Si", 0.5, 0.3333, 0.4565], ["Si", 0.6667, 0.6667, 0.4565], ["Si", 0.8333, 0.0, 0.4565], ["Si", 0.6667, 0.1667, 0.4565], ["Si", 0.8333, 0.5, 0.4565], ["Si", 0.0, 0.8333, 0.4565], ["Si", 0.0, 0.3333, 0.4565], ["C", 1.0, 0.5, 0.4422], ["C", 0.1667, 0.8333, 0.4422], ["C", 0.0, 0.0, 0.4422], ["C", 0.1667, 0.3333, 0.4422], ["C", 0.3333, 0.6667, 0.4422], ["C", 0.3333, 0.1667, 0.4422], ["C", 0.5, 0.5, 0.4422], ["C", 0.6667, 0.8333, 0.4422], ["C", 0.5, 1.0, 0.4422], ["C", 0.6667, 0.3333, 0.4422], ["C", 0.8333, 0.6667, 0.4422], ["C", 0.8333, 0.1667, 0.4422], ["Si", 1.0, 0.5, 0.3986], ["Si", 0.1667, 0.8333, 0.3986], ["Si", 0.0, 0.0, 0.3986], ["Si", 0.1667, 0.3333, 0.3986], ["Si", 0.3333, 0.6667, 0.3986], ["Si", 0.3333, 0.1667, 0.3986], ["Si", 0.5, 0.5, 0.3986], ["Si", 0.6667, 0.8333, 0.3986], ["Si", 0.5, 1.0, 0.3986], ["Si", 0.6667, 0.3333, 0.3986], ["Si", 0.8333, 0.6667, 0.3986], ["Si", 0.8333, 0.1667, 0.3986], ["C", 0.1667, 0.6667, 0.3841], ["C", 0.3333, 0.0, 0.3841], ["C", 0.1667, 0.1667, 0.3841], ["C", 0.3333, 0.5, 0.3841], ["C", 0.5, 0.8333, 0.3841], ["C", 0.5, 0.3333, 0.3841], ["C", 0.6667, 0.6667, 0.3841], ["C", 0.8333, 0.0, 0.3841], ["C", 0.6667, 0.1667, 0.3841], ["C", 0.8333, 0.5, 0.3841], ["C", 0.0, 0.8333, 0.3841], ["C", 0.0, 0.3333, 0.3841], ["H", 0.1667, 0.6667, 0.3595], ["H", 0.3333, 0.0, 0.3595], ["H", 0.1667, 0.1667, 0.3595], ["H", 0.3333, 0.5, 0.3595], ["H", 0.5, 0.8333, 0.3595], ["H", 0.5, 0.3333, 0.3595], ["H", 0.6667, 0.6667, 0.3595], ["H", 0.8333, 0.0, 0.3595], ["H", 0.6667, 0.1667, 0.3595], ["H", 0.8333, 0.5, 0.3595], ["H", 0.0, 0.8333, 0.3595], ["H", 0.0, 0.3333, 0.3595], ["Si", 0.9995, 0.4981, 0.9993], ["Si", 0.1642, 0.83, 0.9998], ["Si", 0.0016, 0.9979, 1.0], ["Si", 0.1684, 0.3329, 0.9993], ["Si", 0.337, 0.6679, 0.0001], ["Si", 0.3314, 0.1667, 0.9993], ["Si", 0.4974, 0.4987, 0.9994], ["Si", 0.669, 0.8337, 0.0013], ["Si", 0.5023, 0.0008, 0.0], ["Si", 0.6661, 0.331, 0.0], ["Si", 0.8335, 0.6647, 0.9995], ["Si", 0.8353, 0.1678, 0.0003], ["C", 0.1671, 0.6653, 0.0136], ["C", 0.3327, 0.9992, 0.0131], ["C", 0.1669, 0.166, 0.0143], ["C", 0.3333, 0.5, 0.0145], ["C", 0.5024, 0.835, 0.0149], ["C", 0.4989, 0.3325, 0.0136], ["C", 0.6664, 0.6648, 0.0138], ["C", 0.8358, 0.0007, 0.0142], ["C", 0.6677, 0.166, 0.0147], ["C", 0.833, 0.4981, 0.014], ["C", 0.9996, 0.8309, 0.0146], ["C", 0.0017, 0.3337, 0.0138], ["Si", 0.1664, 0.6661, 0.0575], ["Si", 0.333, 0.9999, 0.0574], ["Si", 0.1669, 0.1666, 0.0577], ["Si", 0.3332, 0.4999, 0.0577], ["Si", 0.5005, 0.8338, 0.058], ["Si", 0.4994, 0.3332, 0.0575], ["Si", 0.6664, 0.6659, 0.0576], ["Si", 0.8339, 0.0003, 0.0578], ["Si", 0.6668, 0.1663, 0.0579], ["Si", 0.8333, 0.4995, 0.0576], ["Si", 0.9999, 0.8327, 0.0578], ["Si", 0.0004, 0.3336, 0.0576], ["C", 0.1667, 0.5, 0.0723], ["C", 0.3333, 0.8333, 0.0723], ["C", 0.1667, 1.0, 0.0723], ["C", 0.3333, 0.3333, 0.0723], ["C", 0.5, 0.6667, 0.0723], ["C", 0.5, 0.1667, 0.0723], ["C", 0.6667, 0.5, 0.0723], ["C", 0.8333, 0.8333, 0.0723], ["C", 0.6667, 1.0, 0.0723], ["C", 0.8333, 0.3333, 0.0723], ["C", 0.0, 0.6667, 0.0723], ["C", 0.0, 0.1667, 0.0723], ["Si", 0.1667, 0.5, 0.1158], ["Si", 0.3333, 0.8333, 0.1158], ["Si", 0.1667, 1.0, 0.1158], ["Si", 0.3333, 0.3333, 0.1158], ["Si", 0.5, 0.6667, 0.1158], ["Si", 0.5, 0.1667, 0.1158], ["Si", 0.6667, 0.5, 0.1158], ["Si", 0.8333, 0.8333, 0.1158], ["Si", 0.6667, 1.0, 0.1158], ["Si", 0.8333, 0.3333, 0.1158], ["Si", 0.0, 0.6667, 0.1158], ["Si", 0.0, 0.1667, 0.1158], ["C", 0.1667, 0.6667, 0.1303], ["C", 0.3333, 0.0, 0.1303], ["C", 0.1667, 0.1667, 0.1303], ["C", 0.3333, 0.5, 0.1303], ["C", 0.5, 0.8333, 0.1303], ["C", 0.5, 0.3333, 0.1303], ["C", 0.6667, 0.6667, 0.1303], ["C", 0.8333, 0.0, 0.1303], ["C", 0.6667, 0.1667, 0.1303], ["C", 0.8333, 0.5, 0.1303], ["C", 0.0, 0.8333, 0.1303], ["C", 0.0, 0.3333, 0.1303], ["Si", 0.1667, 0.6667, 0.1737], ["Si", 0.3333, 0.0, 0.1737], ["Si", 0.1667, 0.1667, 0.1737], ["Si", 0.3333, 0.5, 0.1737], ["Si", 0.5, 0.8333, 0.1737], ["Si", 0.5, 0.3333, 0.1737], ["Si", 0.6667, 0.6667, 0.1737], ["Si", 0.8333, 0.0, 0.1737], ["Si", 0.6667, 0.1667, 0.1737], ["Si", 0.8333, 0.5, 0.1737], ["Si", 0.0, 0.8333, 0.1737], ["Si", 0.0, 0.3333, 0.1737], ["C", 1.0, 0.5, 0.1881], ["C", 0.1667, 0.8333, 0.1881], ["C", 0.0, 0.0, 0.1881], ["C", 0.1667, 0.3333, 0.1881], ["C", 0.3333, 0.6667, 0.1881], ["C", 0.3333, 0.1667, 0.1881], ["C", 0.5, 0.5, 0.1881], ["C", 0.6667, 0.8333, 0.1881], ["C", 0.5, 1.0, 0.1881], ["C", 0.6667, 0.3333, 0.1881], ["C", 0.8333, 0.6667, 0.1881], ["C", 0.8333, 0.1667, 0.1881], ["Si", 1.0, 0.5, 0.2316], ["Si", 0.1667, 0.8333, 0.2316], ["Si", 0.0, 0.0, 0.2316], ["Si", 0.1667, 0.3333, 0.2316], ["Si", 0.3333, 0.6667, 0.2316], ["Si", 0.3333, 0.1667, 0.2316], ["Si", 0.5, 0.5, 0.2316], ["Si", 0.6667, 0.8333, 0.2316], ["Si", 0.5, 1.0, 0.2316], ["Si", 0.6667, 0.3333, 0.2316], ["Si", 0.8333, 0.6667, 0.2316], ["Si", 0.8333, 0.1667, 0.2316], ["C", 0.1667, 0.6667, 0.2461], ["C", 0.3333, 0.0, 0.2461], ["C", 0.1667, 0.1667, 0.2461], ["C", 0.3333, 0.5, 0.2461], ["C", 0.5, 0.8333, 0.2461], ["C", 0.5, 0.3333, 0.2461], ["C", 0.6667, 0.6667, 0.2461], ["C", 0.8333, 0.0, 0.2461], ["C", 0.6667, 0.1667, 0.2461], ["C", 0.8333, 0.5, 0.2461], ["C", 0.0, 0.8333, 0.2461], ["C", 0.0, 0.3333, 0.2461], ["H", 0.1667, 0.6667, 0.2707], ["H", 0.3333, 0.0, 0.2707], ["H", 0.1667, 0.1667, 0.2707], ["H", 0.3333, 0.5, 0.2707], ["H", 0.5, 0.8333, 0.2707], ["H", 0.5, 0.3333, 0.2707], ["H", 0.6667, 0.6667, 0.2707], ["H", 0.8333, 0.0, 0.2707], ["H", 0.6667, 0.1667, 0.2707], ["H", 0.8333, 0.5, 0.2707], ["H", 0.0, 0.8333, 0.2707], ["H", 0.0, 0.3333, 0.2707], ["O", 0.4869, 0.5779, 0.8362], ["O", 0.4795, 0.3354, 0.9105], ["Sc", 0.2078, 0.5184, 0.8794], ["Sc", 0.9301, 0.579, 0.7574], ["Hf", 0.8369, 0.0254, 0.6953], ["O", 0.6558, 0.6703, 0.8984], ["O", 0.4142, 0.2627, 0.7279], ["Sc", 0.059, 0.9653, 0.8103], ["Sc", 0.5403, 0.4682, 0.8696], ["O", 0.0999, 0.693, 0.7854], ["O", 0.8501, 0.6986, 0.6697], ["O", 0.3284, 0.1663, 0.9602], ["Hf", 0.5119, 0.1888, 0.9312], ["Hf", 0.14, 0.983, 0.9308], ["O", 0.0612, 0.7666, 0.7313], ["Sc", 0.1097, 0.5482, 0.8133], ["O", 0.1996, 0.9323, 0.8366], ["Sc", 0.6943, 0.0027, 0.9351], ["O", 0.6572, 0.8824, 0.8454], ["Hf", 0.2946, 0.3365, 0.9259], ["O", 0.4873, 0.5, 0.9614], ["O", 0.5337, 0.6767, 0.7214], ["O", 0.0509, 0.3395, 0.9012], ["O", 0.9821, 0.0014, 0.6666], ["O", 0.162, 0.6725, 0.9062], ["Sc", 0.3009, 0.4008, 0.8192], ["O", 0.7469, 0.5012, 0.7892], ["O", 0.5468, 0.2004, 0.7849], ["O", 0.9765, 0.0042, 0.8487], ["O", 0.9909, 0.4582, 0.7308], ["O", 0.3515, 0.5383, 0.9122], ["Hf", 0.4626, 0.791, 0.8211], ["O", 0.5885, 0.7612, 0.7832], ["O", 0.5179, 0.8419, 0.9133], ["O", 0.9983, 0.4846, 0.6691], ["O", 0.011, 0.9906, 0.9628], ["Hf", 0.963, 0.6372, 0.9308], ["O", 0.9933, 0.4969, 0.961], ["O", 0.7396, 0.5386, 0.7288], ["Hf", 0.386, 0.5688, 0.7558], ["O", 0.2393, 0.0125, 0.7756], ["O", 0.4999, 0.4877, 0.6698], ["O", 0.8089, 0.018, 0.8956], ["O", 0.7335, 0.5823, 0.8462], ["O", 0.1476, 0.1428, 0.9078], ["O", 0.6625, 0.2392, 0.7284], ["Sc", 0.5948, 0.3708, 0.7555], ["O", 0.1667, 0.3447, 0.6675], ["Sc", 0.4889, 0.1488, 0.6974], ["Sc", 0.3346, 0.8188, 0.9326], ["O", 0.6634, 0.9587, 0.7254], ["O", 0.84, 0.6621, 0.9621], ["Sc", 0.658, 0.6228, 0.8056], ["O", 0.3558, 0.6849, 0.9629], ["O", 0.347, 0.1675, 0.6668], ["O", 0.8472, 0.8605, 0.7208], ["O", 0.8451, 0.465, 0.9084], ["O", 0.6667, 0.1572, 0.9098], ["O", 0.2996, 0.687, 0.7307], ["O", 0.2937, 0.3559, 0.8712], ["Hf", 0.7816, 0.4223, 0.8297], ["O", 0.9846, 0.5768, 0.8456], ["O", 0.2689, 0.4226, 0.7223], ["Sc", 0.3037, 0.3027, 0.6924], ["O", 0.6635, 0.3134, 0.6693], ["O", 0.8227, 0.1674, 0.6662], ["Sc", 0.5908, 0.0656, 0.7596], ["Hf", 0.2232, 0.1823, 0.7592], ["Sc", 0.2486, 0.8378, 0.7576], ["Hf", 0.5369, 0.6727, 0.9325], ["Sc", 0.1656, 0.5137, 0.6998], ["O", 0.4288, 0.9097, 0.7886], ["O", 0.1592, 0.8232, 0.961], ["Hf", 0.4731, 0.824, 0.7019], ["O", 0.3328, 0.0001, 0.9146], ["O", 0.1761, 0.3311, 0.9622], ["Hf", 0.4017, 0.1043, 0.819], ["O", 0.8534, 0.8083, 0.7948], ["O", 0.5062, 0.005, 0.9616], ["O", 0.656, 0.3154, 0.9627], ["O", 0.8342, 0.1698, 0.9623], ["O", 0.276, 0.6956, 0.8487], ["O", 0.7887, 0.2462, 0.8471], ["O", 0.3143, 0.6062, 0.7963], ["Sc", 0.1345, 0.7656, 0.8649], ["O", 0.1617, 0.8513, 0.6679], ["O", 0.3314, 0.6701, 0.6692], ["Sc", 0.796, 0.8479, 0.8711], ["Sc", 0.9648, 0.2686, 0.7662], ["O", 0.0125, 0.8157, 0.9025], ["Hf", 0.04, 0.8801, 0.6989], ["Sc", 0.8355, 0.3286, 0.6989], ["O", 0.6601, 0.8428, 0.6694], ["Sc", 0.8942, 0.3287, 0.9275], ["O", 0.4979, 0.9904, 0.6684], ["O", 0.009, 0.0693, 0.7725], ["O", 0.7721, 0.0825, 0.7787], ["Sc", 0.0698, 0.2026, 0.8697], ["O", 0.5456, 0.2999, 0.8427], ["O", 0.4762, 0.46, 0.7768], ["Hf", 0.7903, 0.9117, 0.7647], ["O", 0.1462, 0.0863, 0.7167], ["O", 0.6715, 0.8362, 0.9631], ["O", 0.183, 0.3493, 0.7758], ["O", 0.4209, 0.9683, 0.7254], ["Hf", 0.6705, 0.066, 0.8667], ["O", 0.2637, 0.1959, 0.8117], ["O", 0.9207, 0.4038, 0.7925], ["Sc", 0.6764, 0.6369, 0.6994], ["O", 0.1205, 0.3866, 0.8395], ["O", 0.9226, 0.198, 0.7214], ["O", 0.4835, 0.9935, 0.8454]]}, "definitions": "The barrier for holes is the channel's valence edge less the insulator's, and that for electrons is the insulator's conduction edge less the channel's. By our own rule, the glass's valence edge passes over one filled level for every 20 anions, which in oxides usually puts it 0.2 to 0.7 eV under the highest, and with nitrogen can put it further. Its conduction edge passes over up to as many empty levels that are spread over fewer than ten atoms.", "run_times": ["r²SCAN and HSE06 on the channel's crystal (8 atoms): 8 s on 16 vCPUs (Intel Xeon).", "melt, quench and vibrations of the glass with PET-MAD, 6 runs (108 atoms): 1,511 to 1,806 s each on 4 vCPUs (AMD EPYC).", "r²SCAN relaxation of the glass in the DFT code, 6 runs (108 atoms): 99 to 429 s each on 16 vCPUs (AMD EPYC).", "levels of the glass in the DFT code, once with HSE06 and twice with dielectric-dependent PBE0, 6 runs (108 atoms): 391 to 631 s each on 16 vCPUs (AMD EPYC).", "melt and quench of the insulator on the channel with PET-MAD, 10 runs (280 atoms): 1,026 to 1,794 s each on 16 vCPUs (AMD EPYC, Intel Xeon).", "r²SCAN relaxation of the stack in the DFT code, 10 runs (376 atoms): 230 to 771 s each on 16 vCPUs (AMD EPYC, Intel Xeon)."]}